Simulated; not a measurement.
{"formula": "Na3GaH6", "space_group": "Cmc2_1", "property": "band gap", "method": {"name": "HSE06, without phonons or spin–orbit coupling, but for the values that name the coupling", "program": "dft", "known_error": "In our tests on 150 semiconductors to which it gave 1 to 4 eV, HSE06 missed the measured gap by 0.3 eV on average, and was up to about 1 eV too narrow in ionic ones."}, "notes": ["HSE06's band edges were sought on its k-mesh, at points where the ground state's bands lie at or near their edges, and where its own levels pointed to a narrower gap. So a place that symmetry doesn't fix is usually taken from those bands, and is only rough.", "Coordinates of k are in the reciprocal axes of the conventional cell."], "structure": {"cell": {"a": 9.339, "b": 10.507, "c": 6.082}, "sites": [["Na", "4a", 0, 0.0632, 0], ["Na", "8b", 0.2151, 0.4021, 0.0208], ["Ga", "4a", 0, 0.3326, 0.5939], ["H", "4a", 0, 0.287, 0.8478], ["H", "4a", 0, 0.4842, 0.6064], ["H", "8b", 0.1403, 0.2857, 0.4744], ["H", "8b", 0.1651, 0.0095, 0.2575]], "relaxed_in": "r²SCAN", "starting_structure": "a calculated one from the Alexandria database"}, "values": {"band_gap_eV": 3.52, "gap_type": "indirect", "valence_top_at": "near k = (0.33, 0, 0)", "conduction_bottom_at": "near k = (0, 0.5, 0)", "least_direct_gap_eV": 3.59, "least_direct_gap_at": "near k = (0, 0.46, 0)", "band_gap_with_spin_orbit_eV": 3.52}, "ground_state": {"method": "r²SCAN", "program": "dft", "energy_above_hull_meV_per_atom": 51, "band_gap_eV": 2.88, "magnetic_order": "none"}, "notes_on_the_results": {"notes": ["Spin–orbit coupling doesn't change the gap in r²SCAN on this structure, and so is taken not to change HSE06's."]}, "run_times": {"this_property": ["HSE06 single point with band energies (20 atoms, 32 k-points, bands at 2 k-points): 16 s on 16 vCPUs (Intel Xeon).", "r²SCAN+SOC single point with band energies (20 atoms, 32 k-points, with a search for the band edges over many further k-points): 25 s on 16 vCPUs (AMD EPYC).", "Together these used 11 vCPU-minutes.", "Of these, the runs added for a study of the band edges with spin–orbit coupling (methods run: r²SCAN+SOC) used 6.7 vCPU-minutes.", "A calculation may also rest on runs that weren't added for it."]}}